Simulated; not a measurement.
{"formula": "Ag2GaSnSe4", "space_group": "I-4", "property": "Mössbauer parameters", "of": {"nucleus": "119Sn"}, "method": {"name": "r²SCAN+rVV10", "program": "dft", "known_error": "In our tests its isomer shifts missed 27 measured ones by 0.12 mm/s on average, and its splittings were typically a quarter off, and too large for tin(II)."}, "notes": ["The parameters are for atoms at rest. Velocities are for the γ ray of 23.87 keV. The splitting has the sign of eQVzz, for the excited level's tabulated quadrupole moment Q of −132 mb (Stone, IAEA, INDC(NDS)-0833, 2021).", "The hyperfine field rests on the calculated magnetic order, leaves out its orbital and dipolar parts, and isn't given as a value. At Sb in Pd₂MnSb it was 15% too large (Phys. Rev. C 13, OSTI 7362589).", "The isomer shift is against CaSnO₃ or SnO₂, from the density at the nucleus by a straight line that is fitted to the measured shifts of 27 sites. How well it ranks similar crystals hasn't been tested.", "Spin–orbit coupling is left out, which can move the gradients at and beside Sn. In our tests it moved some heavy elements' by next to nothing, and Bi's in Bi₂Se₃ by over half."], "caution": "Some of these results are doubtful; see the notes after them.", "values": {"sites": {"Sn": {"isomer_shift_mm_per_s": 2.94, "quadrupole_splitting_mm_per_s": 0.15, "Vzz_1e21_V_per_m2": -1.8, "asymmetry": 0, "Vzz_axis": "along c", "contact_hyperfine_field_T": null}}}, "structure": {"cell": {"a": 6.05, "c": 11.8}, "sites": [["Ag", "2a", 0, 0, 0], ["Ag", "2c", 0, 0.5, 0.25], ["Ga", "2b", 0, 0, 0.5], ["Sn", "2d", 0, 0.5, 0.75], ["Se", "8g", 0.2267, 0.2408, 0.3844]], "relaxed_in": "r²SCAN+rVV10", "starting_structure": "a calculated one from the Alexandria database"}, "ground_state": {"method": "r²SCAN+rVV10", "program": "dft", "energy_above_hull_meV_per_atom": 103, "magnetic_order": "ferromagnetic", "kind_of_order_is_decided_in_this_method": false}, "notes_on_the_results": {"notes": ["The run for the nuclei lost most of the crystal's weak moments, so its values aren't those of the magnetic state.", "At Sn the calculation gives a contact hyperfine field of +56.2 T, counted as positive along the crystal's net spin moment.", "By Löwdin's projections, Sn's valence shell holds 1.65 s and 1.83 p electrons, of which the p orbital along the axis of Vzz holds 0.62 electrons, and the two across it 0.60 each on average. These counts move charge from anions to cations, so they compare only between sites with like neighbours, and to about 0.03 electron. In our tests an imbalance of under 0.2 electron followed the gradient poorly. In a few test crystals an s electron was worth about +3.6 mm/s of shift, and a p electron −0.4.", "The remaining notes are on the crystal's structure and ground state.", "The magnetic order is undecided, since no order with opposed spins was tried. DFT often gives a metal weak moments that the real one lacks, so this one's may not be real."]}, "run_times": {"this_property": ["r²SCAN+rVV10 single point with electric field gradients, 2 runs (8 atoms, spin-polarised): 87 s (864 k-points) and 4.0 min (2,000 k-points) on 16 vCPUs (AMD EPYC).", "r²SCAN+rVV10 single point (8 atoms, 432 k-points, spin-polarised): 72 s on 16 vCPUs (AMD EPYC).", "Together these used 1.8 vCPU-hours."]}}